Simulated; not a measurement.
{"formula": "BaNb4O6", "space_group": "P4/mmm", "property": "barrier to an atom's migration", "of": {"atom": "O", "mechanism": "vacancy", "path": "the easiest"}, "method": {"name": "r²SCAN in a supercell, on paths from nudged elastic bands in the learned potential PET-MAD", "program": "The DFT code, with UPET 0.3.1 and ASE 3.30 for the paths"}, "notes": ["The barrier is the least energy, above the lowest form of one isolated vacancy, at which the hops that were found join into an endless path. The energy to make the vacancy, its binding to other defects, and zero-point motion are left out.", "The supercell has 88 atoms and repeats every 11.7 Å, with the crystal's lattice held. The vacancy is neutral, since the crystal is a metal.", "The potential's own values and the size corrections come from structures that the learned potential PET-MAD relaxed and DFT didn't. The potential was trained on r²SCAN.", "Each energy has its own size correction, for the strain between the defect and its periodic copies, which the potential finds in a cell of 176 atoms. The nearest copies lie hardly farther off in the larger cell, so it shows only part of the strain.", "An element's sites are numbered in the order in which the structure lists them.", "Fixed settings of the search for hops, unless a run says otherwise: BFGS relaxes the defect's forms to 0.015 eV/Å or for 150 steps, whichever comes first. A band starts with 5 to 9 images between its ends, and has springs of 1 eV/Å² and the improved tangent. FIRE moves it to 0.3 eV/Å or for 25 steps, and then, with its top image climbing and looser limits for the others, to 0.04 eV/Å or for 80 steps. A band that passes a resting place is split there. A top image that hasn't settled is then moved on its own, by BFGS. A hop is given up if its ends relax to other places, if over 0.12 eV/Å is left on its top image, or if an atom jumps over 2.2 Å between images. In a larger cell BFGS relaxes each form and saddle to 0.01 eV/Å or for 110 steps, with a saddle kept from moving along its band. Any band still running 120 minutes into the search is stopped, and so is any relaxation at 180 minutes.", "Fixed settings of DFT's correction of a hop: it takes up to 10 quasi-Newton steps, which start from the potential's force constants and move no atom over 0.2 Å. They end once the next is predicted to change the energy by under 0.02 eV, or 0.06 after the last that is allowed, and that change is added. A saddle whose first forces reach 0.15 eV/Å (rms) is also tested by a step off it, if any step is left."], "caution": "Some of these results are doubtful; see the notes after them.", "values": {"barrier_eV": 2.21, "path_crosses_the_crystal": "in the ab plane", "hops_calculated_in_DFT": [{"between": "O2 and O3", "length_Å": 2.89, "direction": "along ⟨201⟩", "saddle_above_the_lowest_form_eV": 2.21}], "neighbours_of_the_moving_atom": {"at_the_limiting_saddle": "1 Nb at 1.86 Å and 2 Ba at 2.52 Å", "nearest_other_atom_there": "O at 2.82 Å", "nearest_Nb_there_had_they_not_moved": "1.92 Å", "nearest_Nb_when_it_is_on_its_lattice_site": "3 at 2.10 Å"}, "size_correction_in_the_barrier_eV": 0.0, "by_the_learned_potential_alone": {"barrier_eV": 2.08, "energies_along_the_limiting_hop_without_size_correction_eV": [0.0, 0.76, 1.75, 2.08, 1.83, 1.36, 1.15], "limiting_hop_bows_by_Å": 0.3}}, "structure": {"cell": {"a": 4.193, "c": 8.215}, "sites": [["Ba", "1a", 0, 0, 0], ["Nb", "2e", 0, 0.5, 0.5], ["Nb", "2h", 0.5, 0.5, 0.2536], ["O", "1b", 0, 0, 0.5], ["O", "1c", 0.5, 0.5, 0], ["O", "4i", 0, 0.5, 0.243]], "relaxed_in": "r²SCAN", "starting_structure": "a calculated one from the Materials Project"}, "ground_state": {"method": "r²SCAN", "program": "dft", "energy_above_hull_meV_per_atom": 0, "magnetic_order": "none"}, "notes_on_the_results": {"notes": ["As the potential relaxes it, without DFT, the vacancy is lowest at O2. It is 0.90 eV higher at O1 and 1.14 eV higher at O3.", "On the potential's vacancy and saddle, r²SCAN found forces of 0.33 eV/Å (rms). Relaxing them in r²SCAN moved atoms by up to 0.07 Å. That took 2 steps for the vacancy and 4 steps for the saddle.", "Joining hops into one network in all three directions takes 4.02 eV, by a calculation that rests partly on structures which only the potential relaxed.", "In the supercell the potential has 2.08 eV for the saddle that limits its own easiest path, and on the same structures, with no atom moved, a second potential, PET-OMat, has 1.93 eV.", "The search follows a limited number of forms and hops, and can miss a lower path. Of 9 candidate hops, 5 were followed to a saddle."]}, "run_times": {"this_property": ["The learned potential PET-MAD, relaxations and nudged elastic bands for a vacancy's hops (87 atoms, at least 5 paths, minima and saddles relaxed again with 175 atoms): 4.9 min on 16 vCPUs (Intel Xeon).", "The learned potential PET-MAD, finite-difference Hessian to precondition DFT's steps, 2 runs (87 atoms): 64 to 66 s each on 4 vCPUs (AMD EPYC).", "r²SCAN single point, 9 runs (87 atoms, 75 k-points): 29 s to 3.8 min each on 16 vCPUs (AMD EPYC), summing to 19 min.", "Together these used 6.4 vCPU-hours."]}}